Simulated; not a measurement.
{"series": "XPS shifts: oxygen vacancies in amorphous InGaZnO₄ of low density (5.53 g/cm³)", "what_changes": "the site", "about": "These values are gathered from the members' own records, and the series may have further members that aren't given here. A pair of members is compared in the methods that have both. The methods disagree on it if two put it in opposite orders, each by more than any stated margin, and it's otherwise too close to tell if one is within that margin. Signs are counted likewise. A percentage is null where the mean size is within the margin. Agreement between methods doesn't show that they're right.", "quantities": [{"quantity": "the change from the perfect film in the mean initial-state shift of the O within 4 Å of the defect at charge 0, in eV", "methods_and_checks": ["Plane-wave PAW DFT in VASP 6.6.1, with the potentials In_d, Ga_d_GW, Zn, O and H, at 450 eV, in a periodic amorphous cell of about 72 metal atoms, made self-consistent at the one k-point (¼, ¼, ¼). Each run begins with a rough one in PBEsol, which in a charged cell gives a BRMIX warning, as it starts from neutral atoms. Every run is a single point at a structure that r²SCAN relaxed in our DFT code, in a cell that a learned potential had quenched. A defect's structure is a minimum from a search about one site. It needn't be the lowest there, nor its charge the stable one. The cell has one defect for about 100 O, and a uniform background cancels any charge. Its O are matched to the perfect film's by the least movement, which also names any vacant site, and a distance from the defect is from the nearest of that site and its H. r²SCAN and LAK are meta-GGAs, and HSE06 is a screened hybrid. A shift is a core electron's binding energy, as XPS sees it, less its element's mean in the perfect cell. An initial-state shift has no hole, and is that of the depth of r²SCAN's 1s level, for the metals too. A shift with the hole comes from the cost in total energy of taking an electron from one atom's O 1s, In 3d, Ga 2p or Zn 2p shell and out of the cell, while the valence electrons relax, without spin, and the atoms and the other core electrons are held. That cost less the 1s level's depth is set against its mean over eight O, or two atoms of that metal, drawn at random from the perfect cell, and the difference is added to the initial-state shift. A defect's cell is aligned with the perfect one on the levels of the half of the atoms that lie furthest from the defect. The atoms described are any hydroxyl's O, the nearest metal to any H on metal and, where electrons are trapped, the nearby metal or pair of metals whose spheres gain most s electrons in r²SCAN. Beside an H, those must also match the metals that hold the electrons in our DFT code. If that leaves no O or no metal, the most changed one is added, which is that within 4 Å whose 1s level the defect moves most, up or down. In, Ga and Zn count as bonded to O within 2.65, 2.35 and 2.5 Å, and to H within 2.45, 2.2 and 2.25, and H to O within 1.3. An initial-state shift can have the wrong sign beside a defect: in our first 450 or so defects, r²SCAN's hole added 0.4 to 1.0 eV at a hydroxyl, and took 0.3 to 1.0 eV from a metal with trapped electrons, 0.2 ± 0.1 from a hydride's metal and 0.1 ± 0.2 from an O beside a vacancy. Beside a charged defect that was alone, with no free carriers, the shifts would be roughly 0.2 eV higher for each positive charge and lower for each negative one, which can be 100% of them, and that isn't added. The few drawn atoms leave the zero of the shifts with a hole unsure by about 0.04 eV, or 8% of a shift of 0.5 eV. In five defects' cells, a cutoff of 600 eV or four k-points moved r²SCAN's shifts by at most 0.01 eV, or 2% of their mean size. Between gases, such shifts were within about 5% of those of PySCF with all electrons, though each metal had only two or three gases. No larger cell was tried, and no second code has repeated a film. Against hydroxyls' measured O 1s shifts in eight crystalline hydroxides and oxyhydroxides, r²SCAN's were 14% (0.16 eV) off on average, mostly too small, which passes our bar of 25%. LAK's and HSE06's were 12% off. In amorphous InGaZnO₄, ZnGa₂O₄ and ZnAl₂O₄, seven separations of O 1s from a metal's line, less the same in that metal's own oxide, were 92% (0.23 eV) off in r²SCAN, which misses that bar, though the sources themselves scatter by 0.1 to 0.3 eV. The shifts of metal–metal bonds in GaSe and InSe had the right sign and were 33% too small, but are too few for a test. No shift at a vacancy or a hydride was checked."], "members": [{"member": "cell 1, site 110", "note": "Its form leaves a lasting rearrangement of the film.", "r²SCAN": -0.2}, {"member": "cell 1, site 111", "r²SCAN": -0.03}, {"member": "cell 1, site 145", "r²SCAN": 0.31}, {"member": "cell 1, site 158", "r²SCAN": 0.01}, {"member": "cell 2, site 116", "r²SCAN": -0.03}, {"member": "cell 2, site 153", "r²SCAN": -0.01}, {"member": "cell 2, site 166", "r²SCAN": 0.0}, {"member": "cell 2, site 81", "r²SCAN": -0.03}, {"member": "cell 3, site 116", "note": "Its form is shallow in r²SCAN, and may ionise in a larger cell.", "r²SCAN": -0.05}, {"member": "cell 3, site 129", "r²SCAN": 0.07}, {"member": "cell 3, site 84", "note": "Its form leaves a lasting rearrangement of the film.", "r²SCAN": 0.04}, {"member": "cell 3, site 93", "r²SCAN": 0.1}, {"member": "cell 4, site 114", "r²SCAN": -0.05}, {"member": "cell 4, site 130", "r²SCAN": -0.07}, {"member": "cell 4, site 141", "r²SCAN": 0.04}, {"member": "cell 4, site 86", "r²SCAN": 0.0}, {"member": "cell 5, site 101"}, {"member": "cell 5, site 152", "r²SCAN": -0.01}, {"member": "cell 5, site 166"}, {"member": "cell 5, site 99", "r²SCAN": 0.01}, {"member": "cell 6, site 106"}, {"member": "cell 6, site 156", "r²SCAN": 0.01}, {"member": "cell 6, site 164", "r²SCAN": -0.03}, {"member": "cell 6, site 78", "r²SCAN": -0.03}, {"member": "cell 7, site 120", "r²SCAN": -0.08}, {"member": "cell 7, site 136", "note": "Its form is shallow in r²SCAN, and may ionise in a larger cell.", "r²SCAN": 0.06}, {"member": "cell 7, site 147", "r²SCAN": -0.12}, {"member": "cell 7, site 152", "r²SCAN": 0.09}, {"member": "cell 8, site 127", "r²SCAN": 0.03}, {"member": "cell 8, site 142", "r²SCAN": 0.16}, {"member": "cell 8, site 85", "r²SCAN": 0.11}, {"member": "cell 8, site 88", "r²SCAN": -0.2}]}, {"quantity": "the change from the perfect film in the number of the cell's O with an initial-state shift of over +0.8 eV at charge 0", "methods_and_checks": ["Plane-wave PAW DFT in VASP 6.6.1, with the potentials In_d, Ga_d_GW, Zn, O and H, at 450 eV, in a periodic amorphous cell of about 72 metal atoms, made self-consistent at the one k-point (¼, ¼, ¼). Each run begins with a rough one in PBEsol, which in a charged cell gives a BRMIX warning, as it starts from neutral atoms. Every run is a single point at a structure that r²SCAN relaxed in our DFT code, in a cell that a learned potential had quenched. A defect's structure is a minimum from a search about one site. It needn't be the lowest there, nor its charge the stable one. The cell has one defect for about 100 O, and a uniform background cancels any charge. Its O are matched to the perfect film's by the least movement, which also names any vacant site, and a distance from the defect is from the nearest of that site and its H. r²SCAN and LAK are meta-GGAs, and HSE06 is a screened hybrid. A shift is a core electron's binding energy, as XPS sees it, less its element's mean in the perfect cell. An initial-state shift has no hole, and is that of the depth of r²SCAN's 1s level, for the metals too. A shift with the hole comes from the cost in total energy of taking an electron from one atom's O 1s, In 3d, Ga 2p or Zn 2p shell and out of the cell, while the valence electrons relax, without spin, and the atoms and the other core electrons are held. That cost less the 1s level's depth is set against its mean over eight O, or two atoms of that metal, drawn at random from the perfect cell, and the difference is added to the initial-state shift. A defect's cell is aligned with the perfect one on the levels of the half of the atoms that lie furthest from the defect. The atoms described are any hydroxyl's O, the nearest metal to any H on metal and, where electrons are trapped, the nearby metal or pair of metals whose spheres gain most s electrons in r²SCAN. Beside an H, those must also match the metals that hold the electrons in our DFT code. If that leaves no O or no metal, the most changed one is added, which is that within 4 Å whose 1s level the defect moves most, up or down. In, Ga and Zn count as bonded to O within 2.65, 2.35 and 2.5 Å, and to H within 2.45, 2.2 and 2.25, and H to O within 1.3. An initial-state shift can have the wrong sign beside a defect: in our first 450 or so defects, r²SCAN's hole added 0.4 to 1.0 eV at a hydroxyl, and took 0.3 to 1.0 eV from a metal with trapped electrons, 0.2 ± 0.1 from a hydride's metal and 0.1 ± 0.2 from an O beside a vacancy. Beside a charged defect that was alone, with no free carriers, the shifts would be roughly 0.2 eV higher for each positive charge and lower for each negative one, which can be 100% of them, and that isn't added. The few drawn atoms leave the zero of the shifts with a hole unsure by about 0.04 eV, or 8% of a shift of 0.5 eV. In five defects' cells, a cutoff of 600 eV or four k-points moved r²SCAN's shifts by at most 0.01 eV, or 2% of their mean size. Between gases, such shifts were within about 5% of those of PySCF with all electrons, though each metal had only two or three gases. No larger cell was tried, and no second code has repeated a film. Against hydroxyls' measured O 1s shifts in eight crystalline hydroxides and oxyhydroxides, r²SCAN's were 14% (0.16 eV) off on average, mostly too small, which passes our bar of 25%. LAK's and HSE06's were 12% off. In amorphous InGaZnO₄, ZnGa₂O₄ and ZnAl₂O₄, seven separations of O 1s from a metal's line, less the same in that metal's own oxide, were 92% (0.23 eV) off in r²SCAN, which misses that bar, though the sources themselves scatter by 0.1 to 0.3 eV. The shifts of metal–metal bonds in GaSe and InSe had the right sign and were 33% too small, but are too few for a test. No shift at a vacancy or a hydride was checked."], "members": [{"member": "cell 1, site 110", "note": "Its form leaves a lasting rearrangement of the film.", "r²SCAN": -1.0}, {"member": "cell 1, site 111", "r²SCAN": -1.0}, {"member": "cell 1, site 145", "r²SCAN": -1.0}, {"member": "cell 1, site 158", "r²SCAN": 1.0}, {"member": "cell 2, site 116", "r²SCAN": -1.0}, {"member": "cell 2, site 153", "r²SCAN": -1.0}, {"member": "cell 2, site 166", "r²SCAN": -1.0}, {"member": "cell 2, site 81", "r²SCAN": -1.0}, {"member": "cell 3, site 116", "note": "Its form is shallow in r²SCAN, and may ionise in a larger cell.", "r²SCAN": -1.0}, {"member": "cell 3, site 129", "r²SCAN": 0.0}, {"member": "cell 3, site 84", "note": "Its form leaves a lasting rearrangement of the film.", "r²SCAN": -1.0}, {"member": "cell 3, site 93", "r²SCAN": 0.0}, {"member": "cell 4, site 114", "r²SCAN": 0.0}, {"member": "cell 4, site 130", "r²SCAN": -1.0}, {"member": "cell 4, site 141", "r²SCAN": 0.0}, {"member": "cell 4, site 86", "r²SCAN": -1.0}, {"member": "cell 5, site 101", "r²SCAN": 1.0}, {"member": "cell 5, site 152", "r²SCAN": 1.0}, {"member": "cell 5, site 166", "r²SCAN": -1.0}, {"member": "cell 5, site 99", "r²SCAN": 0.0}, {"member": "cell 6, site 106", "r²SCAN": 0.0}, {"member": "cell 6, site 156", "r²SCAN": 0.0}, {"member": "cell 6, site 164", "r²SCAN": 0.0}, {"member": "cell 6, site 78", "r²SCAN": 0.0}, {"member": "cell 7, site 120", "r²SCAN": 0.0}, {"member": "cell 7, site 136", "note": "Its form is shallow in r²SCAN, and may ionise in a larger cell.", "r²SCAN": 5.0}, {"member": "cell 7, site 147", "r²SCAN": 0.0}, {"member": "cell 7, site 152", "r²SCAN": 1.0}, {"member": "cell 8, site 127", "r²SCAN": 0.0}, {"member": "cell 8, site 142", "r²SCAN": 1.0}, {"member": "cell 8, site 85", "r²SCAN": 0.0}, {"member": "cell 8, site 88", "r²SCAN": -1.0}]}, {"quantity": "the change from the perfect film in the mean initial-state shift of the O within 4 Å of the defect at charge +2, in eV", "methods_and_checks": ["Plane-wave PAW DFT in VASP 6.6.1, with the potentials In_d, Ga_d_GW, Zn, O and H, at 450 eV, in a periodic amorphous cell of about 72 metal atoms, made self-consistent at the one k-point (¼, ¼, ¼). Each run begins with a rough one in PBEsol, which in a charged cell gives a BRMIX warning, as it starts from neutral atoms. Every run is a single point at a structure that r²SCAN relaxed in our DFT code, in a cell that a learned potential had quenched. A defect's structure is a minimum from a search about one site. It needn't be the lowest there, nor its charge the stable one. The cell has one defect for about 100 O, and a uniform background cancels any charge. Its O are matched to the perfect film's by the least movement, which also names any vacant site, and a distance from the defect is from the nearest of that site and its H. r²SCAN and LAK are meta-GGAs, and HSE06 is a screened hybrid. A shift is a core electron's binding energy, as XPS sees it, less its element's mean in the perfect cell. An initial-state shift has no hole, and is that of the depth of r²SCAN's 1s level, for the metals too. A shift with the hole comes from the cost in total energy of taking an electron from one atom's O 1s, In 3d, Ga 2p or Zn 2p shell and out of the cell, while the valence electrons relax, without spin, and the atoms and the other core electrons are held. That cost less the 1s level's depth is set against its mean over eight O, or two atoms of that metal, drawn at random from the perfect cell, and the difference is added to the initial-state shift. A defect's cell is aligned with the perfect one on the levels of the half of the atoms that lie furthest from the defect. The atoms described are any hydroxyl's O, the nearest metal to any H on metal and, where electrons are trapped, the nearby metal or pair of metals whose spheres gain most s electrons in r²SCAN. Beside an H, those must also match the metals that hold the electrons in our DFT code. If that leaves no O or no metal, the most changed one is added, which is that within 4 Å whose 1s level the defect moves most, up or down. In, Ga and Zn count as bonded to O within 2.65, 2.35 and 2.5 Å, and to H within 2.45, 2.2 and 2.25, and H to O within 1.3. An initial-state shift can have the wrong sign beside a defect: in our first 450 or so defects, r²SCAN's hole added 0.4 to 1.0 eV at a hydroxyl, and took 0.3 to 1.0 eV from a metal with trapped electrons, 0.2 ± 0.1 from a hydride's metal and 0.1 ± 0.2 from an O beside a vacancy. Beside a charged defect that was alone, with no free carriers, the shifts would be roughly 0.2 eV higher for each positive charge and lower for each negative one, which can be 100% of them, and that isn't added. The few drawn atoms leave the zero of the shifts with a hole unsure by about 0.04 eV, or 8% of a shift of 0.5 eV. In five defects' cells, a cutoff of 600 eV or four k-points moved r²SCAN's shifts by at most 0.01 eV, or 2% of their mean size. Between gases, such shifts were within about 5% of those of PySCF with all electrons, though each metal had only two or three gases. No larger cell was tried, and no second code has repeated a film. Against hydroxyls' measured O 1s shifts in eight crystalline hydroxides and oxyhydroxides, r²SCAN's were 14% (0.16 eV) off on average, mostly too small, which passes our bar of 25%. LAK's and HSE06's were 12% off. In amorphous InGaZnO₄, ZnGa₂O₄ and ZnAl₂O₄, seven separations of O 1s from a metal's line, less the same in that metal's own oxide, were 92% (0.23 eV) off in r²SCAN, which misses that bar, though the sources themselves scatter by 0.1 to 0.3 eV. The shifts of metal–metal bonds in GaSe and InSe had the right sign and were 33% too small, but are too few for a test. No shift at a vacancy or a hydride was checked."], "members": [{"member": "cell 1, site 110", "r²SCAN": 0.36}, {"member": "cell 1, site 111", "r²SCAN": 0.13}, {"member": "cell 1, site 145", "note": "Its form lies over another that a wider search found at its site.", "r²SCAN": 0.41}, {"member": "cell 1, site 158", "r²SCAN": -0.04}, {"member": "cell 2, site 116", "note": "Its form leaves a lasting rearrangement of the film."}, {"member": "cell 2, site 153", "r²SCAN": 0.19}, {"member": "cell 2, site 166", "note": "Its form leaves a lasting rearrangement of the film.", "r²SCAN": 0.1}, {"member": "cell 2, site 81", "note": "Its form lies over another that a wider search found at its site.", "r²SCAN": 0.2}, {"member": "cell 3, site 116"}, {"member": "cell 3, site 129", "note": "Its form leaves a lasting rearrangement of the film.", "r²SCAN": 0.12}, {"member": "cell 3, site 84", "note": "Its form leaves a lasting rearrangement of the film.", "r²SCAN": 0.33}, {"member": "cell 3, site 93", "note": "Its form leaves a lasting rearrangement of the film."}, {"member": "cell 4, site 114", "note": "Its form lies over another that a wider search found at its site."}, {"r²SCAN": 0.13}, {"member": "cell 4, site 130", "note": "Its form leaves a lasting rearrangement of the film.", "r²SCAN": 0.05}, {"member": "cell 4, site 141", "r²SCAN": 0.01}, {"member": "cell 4, site 86", "note": "Its form leaves a lasting rearrangement of the film."}, {"member": "cell 5, site 101", "note": "Its form leaves a lasting rearrangement of the film."}, {"member": "cell 5, site 152", "note": "Its form leaves a lasting rearrangement of the film.", "r²SCAN": 0.11}, {"member": "cell 5, site 166", "r²SCAN": 0.03}, {"member": "cell 5, site 99", "r²SCAN": 0.36}, {"member": "cell 6, site 106"}, {"member": "cell 6, site 156", "note": "Its form leaves a lasting rearrangement of the film.", "r²SCAN": 0.02}, {"member": "cell 6, site 164"}, {"member": "cell 6, site 78", "r²SCAN": 0.2}, {"member": "cell 7, site 120", "r²SCAN": 0.31}, {"member": "cell 7, site 136", "r²SCAN": 0.13}, {"member": "cell 7, site 147", "note": "Its form leaves a lasting rearrangement of the film.", "r²SCAN": 0.03}, {"member": "cell 7, site 152"}, {"member": "cell 8, site 127", "r²SCAN": 0.13}, {"member": "cell 8, site 142", "r²SCAN": 0.57}, {"member": "cell 8, site 85", "r²SCAN": 0.22}, {"member": "cell 8, site 88", "r²SCAN": 0.11}]}, {"quantity": "the change from the perfect film in the number of the cell's O with an initial-state shift of over +0.8 eV at charge +2", "methods_and_checks": ["Plane-wave PAW DFT in VASP 6.6.1, with the potentials In_d, Ga_d_GW, Zn, O and H, at 450 eV, in a periodic amorphous cell of about 72 metal atoms, made self-consistent at the one k-point (¼, ¼, ¼). Each run begins with a rough one in PBEsol, which in a charged cell gives a BRMIX warning, as it starts from neutral atoms. Every run is a single point at a structure that r²SCAN relaxed in our DFT code, in a cell that a learned potential had quenched. A defect's structure is a minimum from a search about one site. It needn't be the lowest there, nor its charge the stable one. The cell has one defect for about 100 O, and a uniform background cancels any charge. Its O are matched to the perfect film's by the least movement, which also names any vacant site, and a distance from the defect is from the nearest of that site and its H. r²SCAN and LAK are meta-GGAs, and HSE06 is a screened hybrid. A shift is a core electron's binding energy, as XPS sees it, less its element's mean in the perfect cell. An initial-state shift has no hole, and is that of the depth of r²SCAN's 1s level, for the metals too. A shift with the hole comes from the cost in total energy of taking an electron from one atom's O 1s, In 3d, Ga 2p or Zn 2p shell and out of the cell, while the valence electrons relax, without spin, and the atoms and the other core electrons are held. That cost less the 1s level's depth is set against its mean over eight O, or two atoms of that metal, drawn at random from the perfect cell, and the difference is added to the initial-state shift. A defect's cell is aligned with the perfect one on the levels of the half of the atoms that lie furthest from the defect. The atoms described are any hydroxyl's O, the nearest metal to any H on metal and, where electrons are trapped, the nearby metal or pair of metals whose spheres gain most s electrons in r²SCAN. Beside an H, those must also match the metals that hold the electrons in our DFT code. If that leaves no O or no metal, the most changed one is added, which is that within 4 Å whose 1s level the defect moves most, up or down. In, Ga and Zn count as bonded to O within 2.65, 2.35 and 2.5 Å, and to H within 2.45, 2.2 and 2.25, and H to O within 1.3. An initial-state shift can have the wrong sign beside a defect: in our first 450 or so defects, r²SCAN's hole added 0.4 to 1.0 eV at a hydroxyl, and took 0.3 to 1.0 eV from a metal with trapped electrons, 0.2 ± 0.1 from a hydride's metal and 0.1 ± 0.2 from an O beside a vacancy. Beside a charged defect that was alone, with no free carriers, the shifts would be roughly 0.2 eV higher for each positive charge and lower for each negative one, which can be 100% of them, and that isn't added. The few drawn atoms leave the zero of the shifts with a hole unsure by about 0.04 eV, or 8% of a shift of 0.5 eV. In five defects' cells, a cutoff of 600 eV or four k-points moved r²SCAN's shifts by at most 0.01 eV, or 2% of their mean size. Between gases, such shifts were within about 5% of those of PySCF with all electrons, though each metal had only two or three gases. No larger cell was tried, and no second code has repeated a film. Against hydroxyls' measured O 1s shifts in eight crystalline hydroxides and oxyhydroxides, r²SCAN's were 14% (0.16 eV) off on average, mostly too small, which passes our bar of 25%. LAK's and HSE06's were 12% off. In amorphous InGaZnO₄, ZnGa₂O₄ and ZnAl₂O₄, seven separations of O 1s from a metal's line, less the same in that metal's own oxide, were 92% (0.23 eV) off in r²SCAN, which misses that bar, though the sources themselves scatter by 0.1 to 0.3 eV. The shifts of metal–metal bonds in GaSe and InSe had the right sign and were 33% too small, but are too few for a test. No shift at a vacancy or a hydride was checked."], "members": [{"member": "cell 1, site 110", "r²SCAN": 3.0}, {"member": "cell 1, site 111", "r²SCAN": 1.0}, {"member": "cell 1, site 145", "note": "Its form lies over another that a wider search found at its site.", "r²SCAN": 0.0}, {"member": "cell 1, site 158", "r²SCAN": -1.0}, {"member": "cell 2, site 116", "note": "Its form leaves a lasting rearrangement of the film.", "r²SCAN": 1.0}, {"member": "cell 2, site 153", "r²SCAN": 2.0}, {"member": "cell 2, site 166", "note": "Its form leaves a lasting rearrangement of the film.", "r²SCAN": 0.0}, {"member": "cell 2, site 81", "note": "Its form lies over another that a wider search found at its site.", "r²SCAN": -1.0}, {"member": "cell 3, site 116", "r²SCAN": 2.0}, {"member": "cell 3, site 129", "note": "Its form leaves a lasting rearrangement of the film.", "r²SCAN": 0.0}, {"member": "cell 3, site 84", "note": "Its form leaves a lasting rearrangement of the film.", "r²SCAN": 2.0}, {"member": "cell 3, site 93", "note": "Its form leaves a lasting rearrangement of the film.", "r²SCAN": -2.0}, {"member": "cell 4, site 114", "note": "Its form lies over another that a wider search found at its site.", "r²SCAN": 0.0}, {"r²SCAN": -2.0}, {"member": "cell 4, site 130", "note": "Its form leaves a lasting rearrangement of the film.", "r²SCAN": -1.0}, {"member": "cell 4, site 141", "r²SCAN": 1.0}, {"member": "cell 4, site 86", "note": "Its form leaves a lasting rearrangement of the film.", "r²SCAN": -1.0}, {"member": "cell 5, site 101", "note": "Its form leaves a lasting rearrangement of the film.", "r²SCAN": 0.0}, {"member": "cell 5, site 152", "note": "Its form leaves a lasting rearrangement of the film.", "r²SCAN": -3.0}, {"member": "cell 5, site 166", "r²SCAN": -1.0}, {"member": "cell 5, site 99", "r²SCAN": 1.0}, {"member": "cell 6, site 106", "r²SCAN": 1.0}, {"member": "cell 6, site 156", "note": "Its form leaves a lasting rearrangement of the film.", "r²SCAN": 2.0}, {"member": "cell 6, site 164", "r²SCAN": 4.0}, {"member": "cell 6, site 78", "r²SCAN": 0.0}, {"member": "cell 7, site 120", "r²SCAN": 1.0}, {"member": "cell 7, site 136", "r²SCAN": 4.0}, {"member": "cell 7, site 147", "note": "Its form leaves a lasting rearrangement of the film.", "r²SCAN": 3.0}, {"member": "cell 7, site 152", "r²SCAN": 1.0}, {"member": "cell 8, site 127", "r²SCAN": 1.0}, {"member": "cell 8, site 142", "r²SCAN": 7.0}, {"member": "cell 8, site 85", "r²SCAN": 1.0}, {"member": "cell 8, site 88", "r²SCAN": 1.0}]}, {"quantity": "the Ga 2p shift of a metal with a share of the trapped electrons at charge 0, with the hole, in eV", "methods_and_checks": ["Plane-wave PAW DFT in VASP 6.6.1, with the potentials In_d, Ga_d_GW, Zn, O and H, at 450 eV, in a periodic amorphous cell of about 72 metal atoms, made self-consistent at the one k-point (¼, ¼, ¼). Each run begins with a rough one in PBEsol, which in a charged cell gives a BRMIX warning, as it starts from neutral atoms. Every run is a single point at a structure that r²SCAN relaxed in our DFT code, in a cell that a learned potential had quenched. A defect's structure is a minimum from a search about one site. It needn't be the lowest there, nor its charge the stable one. The cell has one defect for about 100 O, and a uniform background cancels any charge. Its O are matched to the perfect film's by the least movement, which also names any vacant site, and a distance from the defect is from the nearest of that site and its H. r²SCAN and LAK are meta-GGAs, and HSE06 is a screened hybrid. A shift is a core electron's binding energy, as XPS sees it, less its element's mean in the perfect cell. An initial-state shift has no hole, and is that of the depth of r²SCAN's 1s level, for the metals too. A shift with the hole comes from the cost in total energy of taking an electron from one atom's O 1s, In 3d, Ga 2p or Zn 2p shell and out of the cell, while the valence electrons relax, without spin, and the atoms and the other core electrons are held. That cost less the 1s level's depth is set against its mean over eight O, or two atoms of that metal, drawn at random from the perfect cell, and the difference is added to the initial-state shift. A defect's cell is aligned with the perfect one on the levels of the half of the atoms that lie furthest from the defect. The atoms described are any hydroxyl's O, the nearest metal to any H on metal and, where electrons are trapped, the nearby metal or pair of metals whose spheres gain most s electrons in r²SCAN. Beside an H, those must also match the metals that hold the electrons in our DFT code. If that leaves no O or no metal, the most changed one is added, which is that within 4 Å whose 1s level the defect moves most, up or down. In, Ga and Zn count as bonded to O within 2.65, 2.35 and 2.5 Å, and to H within 2.45, 2.2 and 2.25, and H to O within 1.3. An initial-state shift can have the wrong sign beside a defect: in our first 450 or so defects, r²SCAN's hole added 0.4 to 1.0 eV at a hydroxyl, and took 0.3 to 1.0 eV from a metal with trapped electrons, 0.2 ± 0.1 from a hydride's metal and 0.1 ± 0.2 from an O beside a vacancy. Beside a charged defect that was alone, with no free carriers, the shifts would be roughly 0.2 eV higher for each positive charge and lower for each negative one, which can be 100% of them, and that isn't added. The few drawn atoms leave the zero of the shifts with a hole unsure by about 0.04 eV, or 8% of a shift of 0.5 eV. In five defects' cells, a cutoff of 600 eV or four k-points moved r²SCAN's shifts by at most 0.01 eV, or 2% of their mean size. Between gases, such shifts were within about 5% of those of PySCF with all electrons, though each metal had only two or three gases. No larger cell was tried, and no second code has repeated a film. Against hydroxyls' measured O 1s shifts in eight crystalline hydroxides and oxyhydroxides, r²SCAN's were 14% (0.16 eV) off on average, mostly too small, which passes our bar of 25%. LAK's and HSE06's were 12% off. In amorphous InGaZnO₄, ZnGa₂O₄ and ZnAl₂O₄, seven separations of O 1s from a metal's line, less the same in that metal's own oxide, were 92% (0.23 eV) off in r²SCAN, which misses that bar, though the sources themselves scatter by 0.1 to 0.3 eV. The shifts of metal–metal bonds in GaSe and InSe had the right sign and were 33% too small, but are too few for a test. No shift at a vacancy or a hydride was checked."], "members": [{"member": "cell 1, site 110, Ga 33 (3 O)", "note": "Its form leaves a lasting rearrangement of the film.", "r²SCAN": -0.6, "LAK": -0.64, "HSE06": -0.6}, {"r²SCAN": -0.49, "LAK": -0.49, "HSE06": -0.51}, {"member": "cell 1, site 158, Ga 38 (3 O)", "HSE06": -0.33}, {"r²SCAN": -0.37, "LAK": -0.41, "HSE06": -0.41}, {"member": "cell 2, site 153, Ga 28 (3 O)", "r²SCAN": -0.22, "HSE06": -0.27}, {"r²SCAN": -0.62, "LAK": -0.69, "HSE06": -0.66}, {"note": "Its form is shallow in r²SCAN, and may ionise in a larger cell.", "r²SCAN": -1.22, "LAK": -1.27, "HSE06": -1.35}, {"member": "cell 3, site 129, Ga 46 (3 O)", "r²SCAN": -0.33, "LAK": -0.36, "HSE06": -0.36}, {"member": "cell 3, site 84, Ga 38 (3 O)", "note": "Its form leaves a lasting rearrangement of the film.", "r²SCAN": -0.31, "LAK": -0.33, "HSE06": -0.31}, {"r²SCAN": -0.7, "LAK": -0.72, "HSE06": -0.77}, {"member": "cell 4, site 130, Ga 30 (3 O)", "r²SCAN": -0.28, "LAK": -0.3}, {"member": "cell 4, site 141, Ga 26 (3 O)", "r²SCAN": -0.5, "HSE06": -0.51}, {"member": "cell 4, site 86, Ga 47 (3 O)", "r²SCAN": -0.06, "LAK": -0.05, "HSE06": -0.06}, {"r²SCAN": -0.71, "LAK": -0.71, "HSE06": -0.78}, {"member": "cell 5, site 99, Ga 27 (3 O)", "r²SCAN": -0.68, "LAK": -0.72, "HSE06": -0.73}, {"r²SCAN": -0.48, "LAK": -0.45}, {"member": "cell 6, site 78, Ga 27 (3 O)", "r²SCAN": -0.89, "LAK": -0.94}, {"member": "cell 7, site 120, Ga 43 (3 O)", "r²SCAN": -0.46, "LAK": -0.48, "HSE06": -0.46}, {"member": "cell 7, site 147, Ga 24 (3 O)", "r²SCAN": -0.79, "LAK": -0.8}, {"member": "cell 8, site 142, Ga 34 (3 O)", "r²SCAN": 0.27, "LAK": 0.31, "HSE06": 0.25}, {"member": "cell 8, site 88, Ga 33 (3 O)", "r²SCAN": -0.86, "LAK": -0.9, "HSE06": -0.94}]}, {"quantity": "the In 3d shift of a metal with a share of the trapped electrons at charge 0, with the hole, in eV", "methods_and_checks": ["Plane-wave PAW DFT in VASP 6.6.1, with the potentials In_d, Ga_d_GW, Zn, O and H, at 450 eV, in a periodic amorphous cell of about 72 metal atoms, made self-consistent at the one k-point (¼, ¼, ¼). Each run begins with a rough one in PBEsol, which in a charged cell gives a BRMIX warning, as it starts from neutral atoms. Every run is a single point at a structure that r²SCAN relaxed in our DFT code, in a cell that a learned potential had quenched. A defect's structure is a minimum from a search about one site. It needn't be the lowest there, nor its charge the stable one. The cell has one defect for about 100 O, and a uniform background cancels any charge. Its O are matched to the perfect film's by the least movement, which also names any vacant site, and a distance from the defect is from the nearest of that site and its H. r²SCAN and LAK are meta-GGAs, and HSE06 is a screened hybrid. A shift is a core electron's binding energy, as XPS sees it, less its element's mean in the perfect cell. An initial-state shift has no hole, and is that of the depth of r²SCAN's 1s level, for the metals too. A shift with the hole comes from the cost in total energy of taking an electron from one atom's O 1s, In 3d, Ga 2p or Zn 2p shell and out of the cell, while the valence electrons relax, without spin, and the atoms and the other core electrons are held. That cost less the 1s level's depth is set against its mean over eight O, or two atoms of that metal, drawn at random from the perfect cell, and the difference is added to the initial-state shift. A defect's cell is aligned with the perfect one on the levels of the half of the atoms that lie furthest from the defect. The atoms described are any hydroxyl's O, the nearest metal to any H on metal and, where electrons are trapped, the nearby metal or pair of metals whose spheres gain most s electrons in r²SCAN. Beside an H, those must also match the metals that hold the electrons in our DFT code. If that leaves no O or no metal, the most changed one is added, which is that within 4 Å whose 1s level the defect moves most, up or down. In, Ga and Zn count as bonded to O within 2.65, 2.35 and 2.5 Å, and to H within 2.45, 2.2 and 2.25, and H to O within 1.3. An initial-state shift can have the wrong sign beside a defect: in our first 450 or so defects, r²SCAN's hole added 0.4 to 1.0 eV at a hydroxyl, and took 0.3 to 1.0 eV from a metal with trapped electrons, 0.2 ± 0.1 from a hydride's metal and 0.1 ± 0.2 from an O beside a vacancy. Beside a charged defect that was alone, with no free carriers, the shifts would be roughly 0.2 eV higher for each positive charge and lower for each negative one, which can be 100% of them, and that isn't added. The few drawn atoms leave the zero of the shifts with a hole unsure by about 0.04 eV, or 8% of a shift of 0.5 eV. In five defects' cells, a cutoff of 600 eV or four k-points moved r²SCAN's shifts by at most 0.01 eV, or 2% of their mean size. Between gases, such shifts were within about 5% of those of PySCF with all electrons, though each metal had only two or three gases. No larger cell was tried, and no second code has repeated a film. Against hydroxyls' measured O 1s shifts in eight crystalline hydroxides and oxyhydroxides, r²SCAN's were 14% (0.16 eV) off on average, mostly too small, which passes our bar of 25%. LAK's and HSE06's were 12% off. In amorphous InGaZnO₄, ZnGa₂O₄ and ZnAl₂O₄, seven separations of O 1s from a metal's line, less the same in that metal's own oxide, were 92% (0.23 eV) off in r²SCAN, which misses that bar, though the sources themselves scatter by 0.1 to 0.3 eV. The shifts of metal–metal bonds in GaSe and InSe had the right sign and were 33% too small, but are too few for a test. No shift at a vacancy or a hydride was checked."], "members": [{"member": "cell 1, site 110, In 21 (4 O)", "note": "Its form leaves a lasting rearrangement of the film.", "r²SCAN": -0.4, "LAK": -0.38, "HSE06": -0.46}, {"r²SCAN": -0.16}, {"member": "cell 1, site 145, In 3 (3 O)", "r²SCAN": 0.56, "LAK": 0.59, "HSE06": 0.6}, {"member": "cell 1, site 145, In 8 (3 O)", "r²SCAN": 0.04, "LAK": 0.01, "HSE06": 0.03}, {"member": "cell 1, site 158, In 23 (4 O)", "r²SCAN": -0.19, "LAK": -0.21, "HSE06": -0.25}, {"r²SCAN": -0.45, "LAK": -0.48, "HSE06": -0.51}, {"member": "cell 2, site 81, In 15 (4 O)", "r²SCAN": -0.19, "LAK": -0.22}, {"member": "cell 2, site 81, In 6 (4 O)", "r²SCAN": -0.27, "LAK": -0.31, "HSE06": -0.3}, {"member": "cell 3, site 84, In 13 (4 O)", "note": "Its form leaves a lasting rearrangement of the film.", "r²SCAN": 0.04, "LAK": 0.0, "HSE06": 0.01}, {"member": "cell 3, site 93, In 8 (4 O)", "r²SCAN": -0.65, "LAK": -0.62, "HSE06": -0.77}, {"r²SCAN": -0.2, "LAK": -0.19, "HSE06": -0.22}, {"r²SCAN": -0.52, "LAK": -0.51, "HSE06": -0.57}, {"member": "cell 5, site 99, In 20 (4 O)", "LAK": -0.5, "HSE06": -0.61}, {"r²SCAN": -0.07, "LAK": -0.05, "HSE06": -0.1}, {"r²SCAN": -0.29}, {"r²SCAN": -0.62, "LAK": -0.62, "HSE06": -0.72}, {"member": "cell 6, site 78, In 20 (5 O)", "r²SCAN": -0.37, "LAK": -0.37, "HSE06": -0.46}, {"member": "cell 7, site 120, In 15 (4 O)", "r²SCAN": -0.33, "HSE06": -0.38}, {"member": "cell 7, site 136, In 4 (4 O)", "note": "Its form is shallow in r²SCAN, and may ionise in a larger cell.", "r²SCAN": -1.34, "LAK": -1.3, "HSE06": -1.56}, {"r²SCAN": -0.58, "LAK": -0.56, "HSE06": -0.69}, {"r²SCAN": -0.05, "LAK": -0.05, "HSE06": -0.07}, {"r²SCAN": -0.33, "HSE06": -0.38}, {"member": "cell 8, site 85, In 15 (5 O)", "r²SCAN": -0.02, "LAK": -0.02, "HSE06": -0.05}, {"member": "cell 8, site 85, In 21 (3 O)", "r²SCAN": -0.2}, {"member": "cell 8, site 88, In 9 (4 O)", "r²SCAN": -0.28, "LAK": -0.3, "HSE06": -0.33}]}, {"quantity": "the O 1s shift of the most changed O within 4 Å at charge 0, with the hole, in eV", "methods_and_checks": ["Plane-wave PAW DFT in VASP 6.6.1, with the potentials In_d, Ga_d_GW, Zn, O and H, at 450 eV, in a periodic amorphous cell of about 72 metal atoms, made self-consistent at the one k-point (¼, ¼, ¼). Each run begins with a rough one in PBEsol, which in a charged cell gives a BRMIX warning, as it starts from neutral atoms. Every run is a single point at a structure that r²SCAN relaxed in our DFT code, in a cell that a learned potential had quenched. A defect's structure is a minimum from a search about one site. It needn't be the lowest there, nor its charge the stable one. The cell has one defect for about 100 O, and a uniform background cancels any charge. Its O are matched to the perfect film's by the least movement, which also names any vacant site, and a distance from the defect is from the nearest of that site and its H. r²SCAN and LAK are meta-GGAs, and HSE06 is a screened hybrid. A shift is a core electron's binding energy, as XPS sees it, less its element's mean in the perfect cell. An initial-state shift has no hole, and is that of the depth of r²SCAN's 1s level, for the metals too. A shift with the hole comes from the cost in total energy of taking an electron from one atom's O 1s, In 3d, Ga 2p or Zn 2p shell and out of the cell, while the valence electrons relax, without spin, and the atoms and the other core electrons are held. That cost less the 1s level's depth is set against its mean over eight O, or two atoms of that metal, drawn at random from the perfect cell, and the difference is added to the initial-state shift. A defect's cell is aligned with the perfect one on the levels of the half of the atoms that lie furthest from the defect. The atoms described are any hydroxyl's O, the nearest metal to any H on metal and, where electrons are trapped, the nearby metal or pair of metals whose spheres gain most s electrons in r²SCAN. Beside an H, those must also match the metals that hold the electrons in our DFT code. If that leaves no O or no metal, the most changed one is added, which is that within 4 Å whose 1s level the defect moves most, up or down. In, Ga and Zn count as bonded to O within 2.65, 2.35 and 2.5 Å, and to H within 2.45, 2.2 and 2.25, and H to O within 1.3. An initial-state shift can have the wrong sign beside a defect: in our first 450 or so defects, r²SCAN's hole added 0.4 to 1.0 eV at a hydroxyl, and took 0.3 to 1.0 eV from a metal with trapped electrons, 0.2 ± 0.1 from a hydride's metal and 0.1 ± 0.2 from an O beside a vacancy. Beside a charged defect that was alone, with no free carriers, the shifts would be roughly 0.2 eV higher for each positive charge and lower for each negative one, which can be 100% of them, and that isn't added. The few drawn atoms leave the zero of the shifts with a hole unsure by about 0.04 eV, or 8% of a shift of 0.5 eV. In five defects' cells, a cutoff of 600 eV or four k-points moved r²SCAN's shifts by at most 0.01 eV, or 2% of their mean size. Between gases, such shifts were within about 5% of those of PySCF with all electrons, though each metal had only two or three gases. No larger cell was tried, and no second code has repeated a film. Against hydroxyls' measured O 1s shifts in eight crystalline hydroxides and oxyhydroxides, r²SCAN's were 14% (0.16 eV) off on average, mostly too small, which passes our bar of 25%. LAK's and HSE06's were 12% off. In amorphous InGaZnO₄, ZnGa₂O₄ and ZnAl₂O₄, seven separations of O 1s from a metal's line, less the same in that metal's own oxide, were 92% (0.23 eV) off in r²SCAN, which misses that bar, though the sources themselves scatter by 0.1 to 0.3 eV. The shifts of metal–metal bonds in GaSe and InSe had the right sign and were 33% too small, but are too few for a test. No shift at a vacancy or a hydride was checked."], "members": [{"member": "cell 1, site 110, O 113 (InGaZn)", "note": "Its form leaves a lasting rearrangement of the film.", "r²SCAN": -0.38, "LAK": -0.42, "HSE06": -0.4}, {"r²SCAN": -0.06, "LAK": -0.04, "HSE06": -0.1}, {"member": "cell 1, site 145, O 91 (InGaZn)", "LAK": 0.56, "HSE06": 0.55}, {"member": "cell 1, site 158, O 122 (InGaZn)", "r²SCAN": 0.2, "LAK": 0.19, "HSE06": 0.19}, {"r²SCAN": -0.42, "LAK": -0.42, "HSE06": -0.45}, {"member": "cell 2, site 153, O 128 (Ga2Zn)", "r²SCAN": 0.11, "LAK": 0.12, "HSE06": 0.12}, {"r²SCAN": -1.06, "LAK": -1.06, "HSE06": -1.09}, {"member": "cell 2, site 81, O 163 (Ga2Zn)", "r²SCAN": -0.07, "LAK": -0.07, "HSE06": -0.08}, {"note": "Its form is shallow in r²SCAN, and may ionise in a larger cell.", "LAK": 0.2, "HSE06": 0.2}, {"member": "cell 3, site 129, O 159 (GaZn3)", "LAK": -0.51, "HSE06": -0.5}, {"member": "cell 3, site 84, O 143 (Ga2Zn)", "note": "Its form leaves a lasting rearrangement of the film.", "r²SCAN": 0.02, "LAK": 0.0, "HSE06": 0.0}, {"member": "cell 3, site 93, O 155 (In2Ga)", "r²SCAN": -0.52, "LAK": -0.56, "HSE06": -0.51}, {"r²SCAN": -1.03, "LAK": -1.06, "HSE06": -1.11}, {"member": "cell 4, site 130, O 150 (InGa2)", "LAK": 0.55, "HSE06": 0.55}, {"member": "cell 4, site 141, O 98 (Zn4)", "r²SCAN": 0.03, "LAK": -0.02, "HSE06": -0.01}, {"member": "cell 4, site 86, O 108 (InGa2)", "r²SCAN": 0.56, "LAK": 0.59, "HSE06": 0.57}, {"r²SCAN": 0.0, "LAK": -0.03, "HSE06": -0.02}, {"r²SCAN": -0.72, "LAK": -0.74, "HSE06": -0.78}, {"member": "cell 5, site 99, O 147 (InGa2)", "r²SCAN": 0.16, "LAK": 0.16, "HSE06": 0.19}, {"r²SCAN": -0.61, "LAK": -0.59, "HSE06": -0.62}, {"r²SCAN": 0.3, "HSE06": 0.39}, {"r²SCAN": 0.12, "LAK": 0.13}, {"member": "cell 6, site 78, O 159 (In2Ga)", "r²SCAN": 0.28, "LAK": 0.33, "HSE06": 0.31}, {"HSE06": -0.5}, {"note": "Its form is shallow in r²SCAN, and may ionise in a larger cell.", "r²SCAN": 1.25, "LAK": 1.24, "HSE06": 1.27}, {"member": "cell 7, site 147, O 100 (InGa2)", "HSE06": -0.4}, {"r²SCAN": -0.88, "LAK": -0.92}, {"r²SCAN": 0.28, "LAK": 0.26, "HSE06": 0.28}, {"member": "cell 8, site 142, O 143 (Ga2Zn)", "r²SCAN": 0.78, "LAK": 0.78, "HSE06": 0.79}, {"r²SCAN": -0.11, "LAK": -0.12, "HSE06": -0.16}, {"LAK": -0.16, "HSE06": -0.19}]}, {"quantity": "the O 1s shift of the most changed O within 4 Å at charge +2, with the hole, in eV", "methods_and_checks": ["Plane-wave PAW DFT in VASP 6.6.1, with the potentials In_d, Ga_d_GW, Zn, O and H, at 450 eV, in a periodic amorphous cell of about 72 metal atoms, made self-consistent at the one k-point (¼, ¼, ¼). Each run begins with a rough one in PBEsol, which in a charged cell gives a BRMIX warning, as it starts from neutral atoms. Every run is a single point at a structure that r²SCAN relaxed in our DFT code, in a cell that a learned potential had quenched. A defect's structure is a minimum from a search about one site. It needn't be the lowest there, nor its charge the stable one. The cell has one defect for about 100 O, and a uniform background cancels any charge. Its O are matched to the perfect film's by the least movement, which also names any vacant site, and a distance from the defect is from the nearest of that site and its H. r²SCAN and LAK are meta-GGAs, and HSE06 is a screened hybrid. A shift is a core electron's binding energy, as XPS sees it, less its element's mean in the perfect cell. An initial-state shift has no hole, and is that of the depth of r²SCAN's 1s level, for the metals too. A shift with the hole comes from the cost in total energy of taking an electron from one atom's O 1s, In 3d, Ga 2p or Zn 2p shell and out of the cell, while the valence electrons relax, without spin, and the atoms and the other core electrons are held. That cost less the 1s level's depth is set against its mean over eight O, or two atoms of that metal, drawn at random from the perfect cell, and the difference is added to the initial-state shift. A defect's cell is aligned with the perfect one on the levels of the half of the atoms that lie furthest from the defect. The atoms described are any hydroxyl's O, the nearest metal to any H on metal and, where electrons are trapped, the nearby metal or pair of metals whose spheres gain most s electrons in r²SCAN. Beside an H, those must also match the metals that hold the electrons in our DFT code. If that leaves no O or no metal, the most changed one is added, which is that within 4 Å whose 1s level the defect moves most, up or down. In, Ga and Zn count as bonded to O within 2.65, 2.35 and 2.5 Å, and to H within 2.45, 2.2 and 2.25, and H to O within 1.3. An initial-state shift can have the wrong sign beside a defect: in our first 450 or so defects, r²SCAN's hole added 0.4 to 1.0 eV at a hydroxyl, and took 0.3 to 1.0 eV from a metal with trapped electrons, 0.2 ± 0.1 from a hydride's metal and 0.1 ± 0.2 from an O beside a vacancy. Beside a charged defect that was alone, with no free carriers, the shifts would be roughly 0.2 eV higher for each positive charge and lower for each negative one, which can be 100% of them, and that isn't added. The few drawn atoms leave the zero of the shifts with a hole unsure by about 0.04 eV, or 8% of a shift of 0.5 eV. In five defects' cells, a cutoff of 600 eV or four k-points moved r²SCAN's shifts by at most 0.01 eV, or 2% of their mean size. Between gases, such shifts were within about 5% of those of PySCF with all electrons, though each metal had only two or three gases. No larger cell was tried, and no second code has repeated a film. Against hydroxyls' measured O 1s shifts in eight crystalline hydroxides and oxyhydroxides, r²SCAN's were 14% (0.16 eV) off on average, mostly too small, which passes our bar of 25%. LAK's and HSE06's were 12% off. In amorphous InGaZnO₄, ZnGa₂O₄ and ZnAl₂O₄, seven separations of O 1s from a metal's line, less the same in that metal's own oxide, were 92% (0.23 eV) off in r²SCAN, which misses that bar, though the sources themselves scatter by 0.1 to 0.3 eV. The shifts of metal–metal bonds in GaSe and InSe had the right sign and were 33% too small, but are too few for a test. No shift at a vacancy or a hydride was checked."], "members": [{"member": "cell 1, site 110, O 143 (GaZn3)", "r²SCAN": 0.88, "LAK": 0.88, "HSE06": 0.9}, {"r²SCAN": 0.46, "LAK": 0.49, "HSE06": 0.45}, {"member": "cell 1, site 145, O 91 (InGaZn)", "note": "Its form lies over another that a wider search found at its site.", "r²SCAN": 0.86, "LAK": 0.9, "HSE06": 0.9}, {"member": "cell 1, site 158, O 109 (Ga3)", "r²SCAN": 0.63, "LAK": 0.66, "HSE06": 0.64}, {"note": "Its form leaves a lasting rearrangement of the film.", "r²SCAN": 0.62, "LAK": 0.63, "HSE06": 0.69}, {"member": "cell 2, site 153, O 133 (InGa2)", "r²SCAN": 0.73, "LAK": 0.73, "HSE06": 0.79}, {"note": "Its form leaves a lasting rearrangement of the film.", "r²SCAN": -0.1, "LAK": -0.09, "HSE06": -0.08}, {"member": "cell 2, site 81, O 123 (In2Zn)", "note": "Its form lies over another that a wider search found at its site.", "r²SCAN": 0.4, "LAK": 0.42}, {"HSE06": 1.0}, {"member": "cell 3, site 129, O 98 (GaZn3)", "note": "Its form leaves a lasting rearrangement of the film.", "r²SCAN": 1.09, "LAK": 1.09, "HSE06": 1.11}, {"member": "cell 3, site 84, O 144 (InGa2)", "note": "Its form leaves a lasting rearrangement of the film.", "LAK": 0.86, "HSE06": 0.86}, {"member": "cell 3, site 93, O 155 (In2Ga)", "note": "Its form leaves a lasting rearrangement of the film.", "r²SCAN": -0.16, "LAK": -0.16, "HSE06": -0.11}, {"note": "Its form lies over another that a wider search found at its site.", "r²SCAN": 0.09, "LAK": 0.1, "HSE06": 0.08}, {"LAK": 0.33, "HSE06": 0.31}, {"member": "cell 4, site 130, O 79 (In3)", "note": "Its form leaves a lasting rearrangement of the film.", "r²SCAN": -0.92, "LAK": -0.92, "HSE06": -0.94}, {"member": "cell 4, site 141, O 115 (In2Ga)", "r²SCAN": -0.02, "LAK": 0.0, "HSE06": 0.02}, {"member": "cell 4, site 86, O 153 (In3Zn)", "note": "Its form leaves a lasting rearrangement of the film.", "r²SCAN": 0.56, "LAK": 0.57, "HSE06": 0.6}, {"note": "Its form leaves a lasting rearrangement of the film.", "r²SCAN": 0.57, "LAK": 0.6, "HSE06": 0.64}, {"note": "Its form leaves a lasting rearrangement of the film.", "r²SCAN": 0.03, "LAK": 0.03, "HSE06": 0.06}, {"LAK": -0.16}, {"member": "cell 5, site 99, O 124 (In2Ga)", "r²SCAN": 0.35, "LAK": 0.37, "HSE06": 0.4}, {"r²SCAN": 0.38, "LAK": 0.4}, {"note": "Its form leaves a lasting rearrangement of the film.", "r²SCAN": -0.76, "LAK": -0.72, "HSE06": -0.75}, {"r²SCAN": 0.94, "LAK": 0.99, "HSE06": 1.02}, {"member": "cell 6, site 78, O 91 (In4)", "r²SCAN": 0.29, "HSE06": 0.35}, {"member": "cell 7, site 120, O 158 (Ga4)", "r²SCAN": 1.53, "LAK": 1.55, "HSE06": 1.58}, {"r²SCAN": 1.33, "LAK": 1.35, "HSE06": 1.38}, {"member": "cell 7, site 147, O 112 (In2Ga)", "note": "Its form leaves a lasting rearrangement of the film.", "r²SCAN": -0.16, "LAK": -0.13}, {"r²SCAN": 0.92, "LAK": 0.95, "HSE06": 0.94}, {"r²SCAN": -0.07, "LAK": -0.1, "HSE06": -0.08}, {"member": "cell 8, site 142, O 100 (InGaZn2)", "r²SCAN": 0.03, "LAK": 0.03, "HSE06": 0.03}, {"member": "cell 8, site 85, O 130 (InGaZn2)", "r²SCAN": 0.68, "LAK": 0.67, "HSE06": 0.7}, {"r²SCAN": 1.42, "LAK": 1.44, "HSE06": 1.51}]}, {"quantity": "the Zn 2p shift of the most changed metal within 4 Å at charge +2, with the hole, in eV", "methods_and_checks": ["Plane-wave PAW DFT in VASP 6.6.1, with the potentials In_d, Ga_d_GW, Zn, O and H, at 450 eV, in a periodic amorphous cell of about 72 metal atoms, made self-consistent at the one k-point (¼, ¼, ¼). Each run begins with a rough one in PBEsol, which in a charged cell gives a BRMIX warning, as it starts from neutral atoms. Every run is a single point at a structure that r²SCAN relaxed in our DFT code, in a cell that a learned potential had quenched. A defect's structure is a minimum from a search about one site. It needn't be the lowest there, nor its charge the stable one. The cell has one defect for about 100 O, and a uniform background cancels any charge. Its O are matched to the perfect film's by the least movement, which also names any vacant site, and a distance from the defect is from the nearest of that site and its H. r²SCAN and LAK are meta-GGAs, and HSE06 is a screened hybrid. A shift is a core electron's binding energy, as XPS sees it, less its element's mean in the perfect cell. An initial-state shift has no hole, and is that of the depth of r²SCAN's 1s level, for the metals too. A shift with the hole comes from the cost in total energy of taking an electron from one atom's O 1s, In 3d, Ga 2p or Zn 2p shell and out of the cell, while the valence electrons relax, without spin, and the atoms and the other core electrons are held. That cost less the 1s level's depth is set against its mean over eight O, or two atoms of that metal, drawn at random from the perfect cell, and the difference is added to the initial-state shift. A defect's cell is aligned with the perfect one on the levels of the half of the atoms that lie furthest from the defect. The atoms described are any hydroxyl's O, the nearest metal to any H on metal and, where electrons are trapped, the nearby metal or pair of metals whose spheres gain most s electrons in r²SCAN. Beside an H, those must also match the metals that hold the electrons in our DFT code. If that leaves no O or no metal, the most changed one is added, which is that within 4 Å whose 1s level the defect moves most, up or down. In, Ga and Zn count as bonded to O within 2.65, 2.35 and 2.5 Å, and to H within 2.45, 2.2 and 2.25, and H to O within 1.3. An initial-state shift can have the wrong sign beside a defect: in our first 450 or so defects, r²SCAN's hole added 0.4 to 1.0 eV at a hydroxyl, and took 0.3 to 1.0 eV from a metal with trapped electrons, 0.2 ± 0.1 from a hydride's metal and 0.1 ± 0.2 from an O beside a vacancy. Beside a charged defect that was alone, with no free carriers, the shifts would be roughly 0.2 eV higher for each positive charge and lower for each negative one, which can be 100% of them, and that isn't added. The few drawn atoms leave the zero of the shifts with a hole unsure by about 0.04 eV, or 8% of a shift of 0.5 eV. In five defects' cells, a cutoff of 600 eV or four k-points moved r²SCAN's shifts by at most 0.01 eV, or 2% of their mean size. Between gases, such shifts were within about 5% of those of PySCF with all electrons, though each metal had only two or three gases. No larger cell was tried, and no second code has repeated a film. Against hydroxyls' measured O 1s shifts in eight crystalline hydroxides and oxyhydroxides, r²SCAN's were 14% (0.16 eV) off on average, mostly too small, which passes our bar of 25%. LAK's and HSE06's were 12% off. In amorphous InGaZnO₄, ZnGa₂O₄ and ZnAl₂O₄, seven separations of O 1s from a metal's line, less the same in that metal's own oxide, were 92% (0.23 eV) off in r²SCAN, which misses that bar, though the sources themselves scatter by 0.1 to 0.3 eV. The shifts of metal–metal bonds in GaSe and InSe had the right sign and were 33% too small, but are too few for a test. No shift at a vacancy or a hydride was checked."], "members": [{"member": "cell 1, site 110, Zn 53 (4 O)", "r²SCAN": 0.59, "LAK": 0.57, "HSE06": 0.66}, {"member": "cell 2, site 153, Zn 58 (4 O)", "r²SCAN": 0.61, "LAK": 0.59, "HSE06": 0.65}, {"member": "cell 3, site 129, Zn 67 (3 O)", "note": "Its form leaves a lasting rearrangement of the film.", "r²SCAN": 0.94, "LAK": 0.95}, {"r²SCAN": -0.22, "LAK": -0.22, "HSE06": -0.22}, {"member": "cell 4, site 130, Zn 70 (3 O)", "note": "Its form leaves a lasting rearrangement of the film.", "HSE06": 1.06}, {"member": "cell 7, site 136, Zn 57 (3 O)", "r²SCAN": 1.13, "HSE06": 1.19}, {"member": "cell 7, site 147, Zn 68 (3 O)", "note": "Its form leaves a lasting rearrangement of the film.", "r²SCAN": 1.04, "LAK": 1.04, "HSE06": 1.08}, {"member": "cell 8, site 142, Zn 51 (3 O)", "r²SCAN": 0.64, "LAK": 0.65, "HSE06": 0.68}, {"member": "cell 8, site 85, Zn 57 (3 O)", "r²SCAN": 0.76, "LAK": 0.75, "HSE06": 0.85}]}, {"quantity": "the Ga 2p shift of the most changed metal within 4 Å at charge +2, with the hole, in eV", "methods_and_checks": ["Plane-wave PAW DFT in VASP 6.6.1, with the potentials In_d, Ga_d_GW, Zn, O and H, at 450 eV, in a periodic amorphous cell of about 72 metal atoms, made self-consistent at the one k-point (¼, ¼, ¼). Each run begins with a rough one in PBEsol, which in a charged cell gives a BRMIX warning, as it starts from neutral atoms. Every run is a single point at a structure that r²SCAN relaxed in our DFT code, in a cell that a learned potential had quenched. A defect's structure is a minimum from a search about one site. It needn't be the lowest there, nor its charge the stable one. The cell has one defect for about 100 O, and a uniform background cancels any charge. Its O are matched to the perfect film's by the least movement, which also names any vacant site, and a distance from the defect is from the nearest of that site and its H. r²SCAN and LAK are meta-GGAs, and HSE06 is a screened hybrid. A shift is a core electron's binding energy, as XPS sees it, less its element's mean in the perfect cell. An initial-state shift has no hole, and is that of the depth of r²SCAN's 1s level, for the metals too. A shift with the hole comes from the cost in total energy of taking an electron from one atom's O 1s, In 3d, Ga 2p or Zn 2p shell and out of the cell, while the valence electrons relax, without spin, and the atoms and the other core electrons are held. That cost less the 1s level's depth is set against its mean over eight O, or two atoms of that metal, drawn at random from the perfect cell, and the difference is added to the initial-state shift. A defect's cell is aligned with the perfect one on the levels of the half of the atoms that lie furthest from the defect. The atoms described are any hydroxyl's O, the nearest metal to any H on metal and, where electrons are trapped, the nearby metal or pair of metals whose spheres gain most s electrons in r²SCAN. Beside an H, those must also match the metals that hold the electrons in our DFT code. If that leaves no O or no metal, the most changed one is added, which is that within 4 Å whose 1s level the defect moves most, up or down. In, Ga and Zn count as bonded to O within 2.65, 2.35 and 2.5 Å, and to H within 2.45, 2.2 and 2.25, and H to O within 1.3. An initial-state shift can have the wrong sign beside a defect: in our first 450 or so defects, r²SCAN's hole added 0.4 to 1.0 eV at a hydroxyl, and took 0.3 to 1.0 eV from a metal with trapped electrons, 0.2 ± 0.1 from a hydride's metal and 0.1 ± 0.2 from an O beside a vacancy. Beside a charged defect that was alone, with no free carriers, the shifts would be roughly 0.2 eV higher for each positive charge and lower for each negative one, which can be 100% of them, and that isn't added. The few drawn atoms leave the zero of the shifts with a hole unsure by about 0.04 eV, or 8% of a shift of 0.5 eV. In five defects' cells, a cutoff of 600 eV or four k-points moved r²SCAN's shifts by at most 0.01 eV, or 2% of their mean size. Between gases, such shifts were within about 5% of those of PySCF with all electrons, though each metal had only two or three gases. No larger cell was tried, and no second code has repeated a film. Against hydroxyls' measured O 1s shifts in eight crystalline hydroxides and oxyhydroxides, r²SCAN's were 14% (0.16 eV) off on average, mostly too small, which passes our bar of 25%. LAK's and HSE06's were 12% off. In amorphous InGaZnO₄, ZnGa₂O₄ and ZnAl₂O₄, seven separations of O 1s from a metal's line, less the same in that metal's own oxide, were 92% (0.23 eV) off in r²SCAN, which misses that bar, though the sources themselves scatter by 0.1 to 0.3 eV. The shifts of metal–metal bonds in GaSe and InSe had the right sign and were 33% too small, but are too few for a test. No shift at a vacancy or a hydride was checked."], "members": [{"LAK": 0.5, "HSE06": 0.48}, {"note": "Its form leaves a lasting rearrangement of the film.", "r²SCAN": 0.94, "LAK": 0.91, "HSE06": 1.04}, {"r²SCAN": 0.06, "LAK": 0.05, "HSE06": 0.09}, {"note": "Its form lies over another that a wider search found at its site.", "r²SCAN": 0.41, "LAK": 0.41, "HSE06": 0.46}, {"note": "Its form leaves a lasting rearrangement of the film.", "r²SCAN": 0.11, "LAK": 0.13, "HSE06": 0.11}, {"r²SCAN": 0.71, "LAK": 0.7, "HSE06": 0.78}, {"member": "cell 5, site 99, Ga 28 (3 O)", "r²SCAN": 0.99, "LAK": 0.96, "HSE06": 1.08}, {"member": "cell 7, site 120, Ga 28 (4 O)", "r²SCAN": 0.18, "LAK": 0.19, "HSE06": 0.22}, {"r²SCAN": 0.56, "LAK": 0.57, "HSE06": 0.6}, {"member": "cell 8, site 88, Ga 33 (4 O)", "r²SCAN": 0.83, "LAK": 0.89, "HSE06": 0.88}]}, {"quantity": "the In 3d shift of the most changed metal within 4 Å at charge +2, with the hole, in eV", "methods_and_checks": ["Plane-wave PAW DFT in VASP 6.6.1, with the potentials In_d, Ga_d_GW, Zn, O and H, at 450 eV, in a periodic amorphous cell of about 72 metal atoms, made self-consistent at the one k-point (¼, ¼, ¼). Each run begins with a rough one in PBEsol, which in a charged cell gives a BRMIX warning, as it starts from neutral atoms. Every run is a single point at a structure that r²SCAN relaxed in our DFT code, in a cell that a learned potential had quenched. A defect's structure is a minimum from a search about one site. It needn't be the lowest there, nor its charge the stable one. The cell has one defect for about 100 O, and a uniform background cancels any charge. Its O are matched to the perfect film's by the least movement, which also names any vacant site, and a distance from the defect is from the nearest of that site and its H. r²SCAN and LAK are meta-GGAs, and HSE06 is a screened hybrid. A shift is a core electron's binding energy, as XPS sees it, less its element's mean in the perfect cell. An initial-state shift has no hole, and is that of the depth of r²SCAN's 1s level, for the metals too. A shift with the hole comes from the cost in total energy of taking an electron from one atom's O 1s, In 3d, Ga 2p or Zn 2p shell and out of the cell, while the valence electrons relax, without spin, and the atoms and the other core electrons are held. That cost less the 1s level's depth is set against its mean over eight O, or two atoms of that metal, drawn at random from the perfect cell, and the difference is added to the initial-state shift. A defect's cell is aligned with the perfect one on the levels of the half of the atoms that lie furthest from the defect. The atoms described are any hydroxyl's O, the nearest metal to any H on metal and, where electrons are trapped, the nearby metal or pair of metals whose spheres gain most s electrons in r²SCAN. Beside an H, those must also match the metals that hold the electrons in our DFT code. If that leaves no O or no metal, the most changed one is added, which is that within 4 Å whose 1s level the defect moves most, up or down. In, Ga and Zn count as bonded to O within 2.65, 2.35 and 2.5 Å, and to H within 2.45, 2.2 and 2.25, and H to O within 1.3. An initial-state shift can have the wrong sign beside a defect: in our first 450 or so defects, r²SCAN's hole added 0.4 to 1.0 eV at a hydroxyl, and took 0.3 to 1.0 eV from a metal with trapped electrons, 0.2 ± 0.1 from a hydride's metal and 0.1 ± 0.2 from an O beside a vacancy. Beside a charged defect that was alone, with no free carriers, the shifts would be roughly 0.2 eV higher for each positive charge and lower for each negative one, which can be 100% of them, and that isn't added. The few drawn atoms leave the zero of the shifts with a hole unsure by about 0.04 eV, or 8% of a shift of 0.5 eV. In five defects' cells, a cutoff of 600 eV or four k-points moved r²SCAN's shifts by at most 0.01 eV, or 2% of their mean size. Between gases, such shifts were within about 5% of those of PySCF with all electrons, though each metal had only two or three gases. No larger cell was tried, and no second code has repeated a film. Against hydroxyls' measured O 1s shifts in eight crystalline hydroxides and oxyhydroxides, r²SCAN's were 14% (0.16 eV) off on average, mostly too small, which passes our bar of 25%. LAK's and HSE06's were 12% off. In amorphous InGaZnO₄, ZnGa₂O₄ and ZnAl₂O₄, seven separations of O 1s from a metal's line, less the same in that metal's own oxide, were 92% (0.23 eV) off in r²SCAN, which misses that bar, though the sources themselves scatter by 0.1 to 0.3 eV. The shifts of metal–metal bonds in GaSe and InSe had the right sign and were 33% too small, but are too few for a test. No shift at a vacancy or a hydride was checked."], "members": [{"member": "cell 1, site 145, In 3 (4 O)", "note": "Its form lies over another that a wider search found at its site.", "r²SCAN": 0.8, "LAK": 0.79, "HSE06": 0.88}, {"member": "cell 1, site 158, In 23 (6 O)", "r²SCAN": 0.16}, {"note": "Its form leaves a lasting rearrangement of the film.", "r²SCAN": 0.2, "LAK": 0.19, "HSE06": 0.21}, {"member": "cell 2, site 81, In 15 (4 O)", "note": "Its form lies over another that a wider search found at its site.", "r²SCAN": 0.71, "LAK": 0.7}, {"member": "cell 3, site 84, In 1 (4 O)", "note": "Its form leaves a lasting rearrangement of the film.", "r²SCAN": 0.63, "LAK": 0.6, "HSE06": 0.71}, {"member": "cell 3, site 93, In 21 (5 O)", "note": "Its form leaves a lasting rearrangement of the film.", "r²SCAN": 0.12, "LAK": 0.09}, {"member": "cell 4, site 141, In 7 (4 O)", "r²SCAN": 0.7, "LAK": 0.71, "HSE06": 0.78}, {"member": "cell 4, site 86, In 16 (4 O)", "note": "Its form leaves a lasting rearrangement of the film.", "r²SCAN": 0.76, "LAK": 0.74, "HSE06": 0.84}, {"note": "Its form leaves a lasting rearrangement of the film.", "r²SCAN": 0.58, "LAK": 0.63, "HSE06": 0.62}, {"r²SCAN": 0.59, "LAK": 0.59, "HSE06": 0.64}, {"note": "Its form leaves a lasting rearrangement of the film.", "r²SCAN": 0.16, "HSE06": 0.2}, {"r²SCAN": 0.85, "LAK": 0.83, "HSE06": 0.96}, {"member": "cell 6, site 78, In 20 (5 O)", "r²SCAN": 0.52, "LAK": 0.53, "HSE06": 0.57}, {"r²SCAN": 0.2, "HSE06": 0.25}]}, {"quantity": "the Zn 2p shift of a metal with a share of the trapped electrons at charge 0, with the hole, in eV", "methods_and_checks": ["Plane-wave PAW DFT in VASP 6.6.1, with the potentials In_d, Ga_d_GW, Zn, O and H, at 450 eV, in a periodic amorphous cell of about 72 metal atoms, made self-consistent at the one k-point (¼, ¼, ¼). Each run begins with a rough one in PBEsol, which in a charged cell gives a BRMIX warning, as it starts from neutral atoms. Every run is a single point at a structure that r²SCAN relaxed in our DFT code, in a cell that a learned potential had quenched. A defect's structure is a minimum from a search about one site. It needn't be the lowest there, nor its charge the stable one. The cell has one defect for about 100 O, and a uniform background cancels any charge. Its O are matched to the perfect film's by the least movement, which also names any vacant site, and a distance from the defect is from the nearest of that site and its H. r²SCAN and LAK are meta-GGAs, and HSE06 is a screened hybrid. A shift is a core electron's binding energy, as XPS sees it, less its element's mean in the perfect cell. An initial-state shift has no hole, and is that of the depth of r²SCAN's 1s level, for the metals too. A shift with the hole comes from the cost in total energy of taking an electron from one atom's O 1s, In 3d, Ga 2p or Zn 2p shell and out of the cell, while the valence electrons relax, without spin, and the atoms and the other core electrons are held. That cost less the 1s level's depth is set against its mean over eight O, or two atoms of that metal, drawn at random from the perfect cell, and the difference is added to the initial-state shift. A defect's cell is aligned with the perfect one on the levels of the half of the atoms that lie furthest from the defect. The atoms described are any hydroxyl's O, the nearest metal to any H on metal and, where electrons are trapped, the nearby metal or pair of metals whose spheres gain most s electrons in r²SCAN. Beside an H, those must also match the metals that hold the electrons in our DFT code. If that leaves no O or no metal, the most changed one is added, which is that within 4 Å whose 1s level the defect moves most, up or down. In, Ga and Zn count as bonded to O within 2.65, 2.35 and 2.5 Å, and to H within 2.45, 2.2 and 2.25, and H to O within 1.3. An initial-state shift can have the wrong sign beside a defect: in our first 450 or so defects, r²SCAN's hole added 0.4 to 1.0 eV at a hydroxyl, and took 0.3 to 1.0 eV from a metal with trapped electrons, 0.2 ± 0.1 from a hydride's metal and 0.1 ± 0.2 from an O beside a vacancy. Beside a charged defect that was alone, with no free carriers, the shifts would be roughly 0.2 eV higher for each positive charge and lower for each negative one, which can be 100% of them, and that isn't added. The few drawn atoms leave the zero of the shifts with a hole unsure by about 0.04 eV, or 8% of a shift of 0.5 eV. In five defects' cells, a cutoff of 600 eV or four k-points moved r²SCAN's shifts by at most 0.01 eV, or 2% of their mean size. Between gases, such shifts were within about 5% of those of PySCF with all electrons, though each metal had only two or three gases. No larger cell was tried, and no second code has repeated a film. Against hydroxyls' measured O 1s shifts in eight crystalline hydroxides and oxyhydroxides, r²SCAN's were 14% (0.16 eV) off on average, mostly too small, which passes our bar of 25%. LAK's and HSE06's were 12% off. In amorphous InGaZnO₄, ZnGa₂O₄ and ZnAl₂O₄, seven separations of O 1s from a metal's line, less the same in that metal's own oxide, were 92% (0.23 eV) off in r²SCAN, which misses that bar, though the sources themselves scatter by 0.1 to 0.3 eV. The shifts of metal–metal bonds in GaSe and InSe had the right sign and were 33% too small, but are too few for a test. No shift at a vacancy or a hydride was checked."], "members": [{"r²SCAN": 0.53, "LAK": 0.51, "HSE06": 0.51}, {"member": "cell 2, site 153, Zn 58 (2 O)", "r²SCAN": 0.21, "LAK": 0.18, "HSE06": 0.18}, {"note": "Its form is shallow in r²SCAN, and may ionise in a larger cell.", "LAK": -0.39, "HSE06": -0.46}, {"member": "cell 3, site 129, Zn 58 (2 O)", "r²SCAN": 0.57, "LAK": 0.53, "HSE06": 0.52}, {"r²SCAN": -0.16, "LAK": -0.18}, {"member": "cell 4, site 130, Zn 70 (3 O)", "r²SCAN": 0.04, "LAK": 0.02, "HSE06": -0.01}, {"member": "cell 4, site 141, Zn 52 (2 O)", "r²SCAN": 0.37, "LAK": 0.36, "HSE06": 0.33}, {"r²SCAN": 0.11, "LAK": 0.09, "HSE06": 0.05}, {"r²SCAN": 0.07, "LAK": 0.03, "HSE06": -0.02}, {"LAK": -0.18, "HSE06": -0.21}, {"member": "cell 7, site 147, Zn 68 (3 O)", "r²SCAN": 0.13, "LAK": 0.12, "HSE06": 0.04}]}]}